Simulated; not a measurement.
{"formula": "PdF2", "space_group": "P4_2/mnm", "property": "effective masses", "method": {"name": "r²SCAN without spin–orbit coupling or phonons, as the bare bands' conductivity masses, averaged over each edge's carriers at 300 K", "program": "The DFT code and BoltzTraP2 26.3.1", "known_error": "We have no test on magnets, whose masses depend strongly on the functional."}, "notes": ["A carrier's mass is the harmonic mean over directions.", "The distance to the next band is the least at one k-point, among the states within 0.1 eV of the edge.", "The moments are held in their order, which a real crystal may have lost at 300 K. Another order, even of nearly the same energy, can halve or double a heavy mass.", "The remaining notes are on the crystal's structure and ground state.", "r²SCAN can choose the wrong magnetic order, or give one to a crystal that really has none."], "caution": "Some of these results are doubtful; see the notes after them.", "values": {"electron_mass_mₑ": 1.9, "electron_masses_by_direction_mₑ": {"in the ab plane": 1.8, "along c": 2.0}, "electron_density_of_states_mass_mₑ": 1.9, "effective_density_of_conduction_states_at_300_K_per_cm3": 6.6e+19, "conduction_bottom_at": "M", "distance_to_the_next_conduction_band_of_its_spin_eV": 0.44, "hole_mass_mₑ": 2.0, "hole_masses_by_direction_mₑ": {"in the ab plane": 2.7, "along c": 1.4}, "hole_density_of_states_mass_mₑ": 6.1, "effective_density_of_valence_states_at_300_K_per_cm3": 3.8e+20, "valence_top_at": "Γ", "distance_to_the_next_valence_band_of_its_spin_eV": 0.37}, "structure": {"cell": {"a": 5.018, "c": 3.347}, "sites": [["Pd", "2a", 0, 0, 0], ["F", "4f", 0.3029, 0.3029, 0]], "relaxed_in": "r²SCAN", "starting_structure": "a measured one from the Crystallography Open Database"}, "ground_state": {"method": "r²SCAN", "program": "dft", "energy_above_hull_meV_per_atom": 0, "magnetic_order": "antiferromagnetic"}, "notes_on_the_results": {"notes": ["The valence band comes within 0.02 eV of its top at M too.", "The gap of these bands, 1.45 eV, is well under HSE06's, 3.23, so their edges may be other states than the real ones, or have other shapes.", "The remaining notes are on the crystal's structure and ground state.", "Without a U, the gap in r²SCAN of a compound with moments on an open d shell can be several times too narrow."]}, "run_times": {"this_property": ["r²SCAN single point with band energies (6 atoms, 432 k-points, bands at 112 k-points, spin-polarised): 27 s on 4 vCPUs (AMD EPYC).", "r²SCAN single point with band energies, 4 runs (6 atoms, 432 k-points, spin-polarised): from 7 s (bands at 248 k-points) to 20 s (bands at 320 k-points) on 16 vCPUs (AMD EPYC), summing to 46 s.", "BoltzTraP2, band interpolation and Boltzmann transport (6 atoms, 8 bands, 602 irreducible k-points): 13 s on 4 vCPUs (Intel Xeon).", "Together these used 15 vCPU-minutes."]}}